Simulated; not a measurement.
{"title": "A matched pair for the selective deposition of Al₂O₃: AlMe₂(OiPr), with SiMe₃(NMe₂) as the inhibitor, on W(110) and on SiO₂", "precursor": "AlMe₂(OiPr) [isopropoxodimethylaluminium]", "inhibitor": "SiMe₃(NMe₂) [(dimethylamino)trimethylsilane]", "co-reactant": "H₂O [water]", "series": ["Selective deposition: each precursor, after SiMe₃(NMe₂) [(dimethylamino)trimethylsilane], on two surfaces. The first is bare W(110), and the second is amorphous SiO₂ with 4.1 OH per nm²", "Selective deposition: AlMe₂(OiPr) [isopropoxodimethylaluminium], after each inhibitor, on two surfaces. The first is bare W(110), and the second is amorphous SiO₂ with 4.1 OH per nm²"], "method": "Plane-wave PAW DFT, on periodic slabs. Learned potentials quenched any glass and proposed the poses and paths, and r²SCAN+rVV10 refined the lowest, so it gives the structures, bond lengths and charges. The other functionals' energies are single points on those structures, with hybrids only where the slab has a gap. A lower pose or path may exist, and only a few sorts of first reaction were searched. On a layer those were up to three sorts at what is left of the surface, and one attack on the inhibitor.", "known_errors": "Such calculations failed our test of whether they predict a measured selectivity. A kinetic rule, which we fixed beforehand, turned their energies into a call of growth on one surface, on the other, or with no selectivity. It was right for 22 of 50 published cases (44%), where always saying “no selectivity” is right for 25. Of the 25 selective cases it got 6 and had 3 backwards, and it called 9 of the other 25 selective. Where all the functionals agreed it was right for 19 of 38. On 24 further cases it got 11, as does that same guess. This tests the slabs, the energies and that rule together, and says nothing of any one energy's accuracy. The simpler comparisons of rates that are given here weren't tested themselves, and neither they nor the methods' agreement should be read as a forecast of whether or where a film grows. Each surface is one small, ideal patch, which is taken to stay as it is. A rate is that of the most reactive site that was found, however scarce, so a face with few such sites can seem as reactive as one with many. Steps, grain boundaries, dirt, later reactions, the precursor's decomposition in the gas and the growth of nuclei are left out, so a ratio of first steps' rates isn't a film's selectivity. This method's transition states missed our check against measurements: r²SCAN+rVV10 put 18 of 19, mostly of small molecules on silicon and metals, lower against the gas than experiments do, and was off by 0.38 eV on average (76% of their mean size, or 3.7 decades in a rate at 250 °C), and rev-vdW-DF2 by 0.30 eV (59%). A second check judged r²SCAN+rVV10's mean errors by pass marks that we fixed beforehand. Its measurements are mostly of small molecules, and its desorptions mostly of weakly bound ones, near 200 K. The 55 free-energy barriers to desorption from metals were 22% off, mostly too high, which passes, but is no better than guessing one value for all (rev-vdW-DF2 was 30% off, mostly too low, and misses). Without Au and Ag r²SCAN+rVV10's error is 32%, which would miss. The 31 on bare oxides and graphite were 18% off, which passes (rev-vdW-DF2 was 29% off, and misses). The 20 prefactors of desorption were 1.5 decades off, mostly too high, which only just passes, but is no better than guessing one value for all. The 16 free-energy barriers to a first reaction on metals were 26% off, mostly too low, which misses (rev-vdW-DF2 was 26% off, mostly too low, and misses). The 14 free-energy barriers to a layer's decomposition on metals were 51% off, mostly too high, which misses, and is no better than guessing one value for all (rev-vdW-DF2 was 50% off, and misses). The worst was four times too high, in a perfect layer that left its fragments no free site, and 3 more layers gave no value. The 10 chances that a precursor reacts at a collision were 4.2 decades off, too high in 8, which misses, and is no better than guessing one value for all (rev-vdW-DF2 was 4.0 decades off, too high in 8, and misses). About half of those references are our estimates from the dose that saturates a face, whereas the calculation is for its best site. The 12 chances that H₂ or CH₄ reacts at a collision with a metal were 1.6 decades off, too high in 12, which passes (rev-vdW-DF2 was 1.0 decades off, too high in 10, and passes). The 43 full layers' densities were 27% off, which misses. On metals the outcome was right for 42 of 43 molecules that react on heating, and 18 of 27 that leave whole, which misses. Another 5 of its slowest cases hadn't ended. No rate was checked for a precursor of Mo, Ru or Hf, on a native oxide, or for any precursor on a layer. The SiO₂ slab isn't in its lowest form. The values here count from the slab as it was prepared, unless they say otherwise.", "definitions": "Energies are electronic ones, in eV, with no zero-point term. A binding energy, a top and a reaction energy count from the surface and the molecule apart, and are negative where they lie lower. A reaction's top is its highest saddle, or what stands in for one, and its products may lie higher still. Its barrier is that top above the whole molecule's bound state, as it's given. No barrier was searched between that state and the gas or a path's start, so the desorption barrier is taken as the binding's size. A reaction's values are those of the site where its path was followed, and its product may lie lower at another. A table of the fastest reaction's rates takes each method's own fastest at each temperature. But on a layer each reaction's way in from the gas was followed too, and gives the top where it's the harder step. A layer's loss counts from the intact layer, with any co-reactant apart. It's that of one of the better-held molecules, so a weaker one may go sooner, and the last ones later. A method that has no value for it is given r²SCAN+rVV10's in the fates. Those and the uptakes are a freshly dosed layer's, before any co-reactant. A star marks what is bound to the surface, and ·H a molecule or ligand that has taken up a hydrogen.", "rates": {"about": "Rates are by transition-state theory, from each named method's energies on r²SCAN+rVV10's structures, with a value for each temperature. The spread is the range of the methods' logarithms. rev-vdW-DF2 and optB88-vdW are close kin, so their agreement shows little. Gases are ideal, with their translation, rigid rotation, symmetry number and spin. Calculated vibrations are r²SCAN+rVV10's harmonic ones, of the whole molecule and of the surface's light atoms that it engages. A small imaginary one counts as real, and any under 50 cm⁻¹ is raised to that. Estimated vibrations come from a rule of ours, which turns a gas's rigid motions into soft vibrations and is fitted to calculated ones, so their prefactors are only typical ones. On 919 calculated states, most of them outside that fit, it misses the free energy's thermal part by 12% on average (about 13-fold in a rate at 280 °C), and by far more with bulky ligands, so it's shifted to match a like calculated state where there is one. For a bulky precursor that is bonded or reacting on an insulator's layer, that shift instead comes from fits of ours to how tightly its structure is held, made on about 4,000 calculated states. With each face left out in turn, they miss those states' thermal part by 5% on average (about threefold in a rate at 250 °C). They're less sure in the most crowded states, and at a top that is no saddle. On a conductor's layer the same fits are used, and are less sure, since they were made on insulators. They're corrected there by half of their mean miss on the clean face, for that precursor or else for others. Every site is taken to cover 0.2 nm², to match the calculated one, to ignore its neighbours and to trap each molecule that strikes it while it's empty. Desorption follows from that by detailed balance. “At once” marks a constant over kT/h, about 10¹³ s⁻¹, where this theory fails and no spread is given. A reaction's rate is how fast an unreacted site is converted for good, if that were its only reaction. A product can fall back until its by-product leaves, or until a further step uses it up, which is assumed to take a second. Only the time that a site spends unreacted is counted, so a rate can exceed that step's. A reaction with no barrier, whose product lies below the bound molecule, is taken straight from the gas, with no wait as that molecule, so its rate is an upper limit. A layer's group that leaves as a molecule counts as lost only once it's in the gas. An H atom that splits off an arriving molecule on a metal is assumed not to return. The rate includes the wait for a molecule, so it can't exceed the collisions, and methods that all reach that limit may still differ on the barrier. Tunnelling, other conformers and a weakly bound molecule's free gliding are left out, so the spread isn't the whole error. These are single steps on an ideal face, and not rates of growth.", "celsius": [150, 250, 350], "pressures_Pa": {"inhibitor": 100, "co-reactant": 100}}, "surfaces": {"W(110)": {"is": "bare W(110)", "work_function_eV": {"r²SCAN+rVV10": 4.99}}, "SiO₂": {"is": "amorphous SiO₂ with 4.1 OH per nm²", "note": "This is one patch of 1.5 nm² of one glass, whose sites differ from each other and from other patches'. It has strained small rings, and hollows about 5 Å deep.", "its_form_here": "These are the values of another form of the surface, 0.02 eV below the prepared one in r²SCAN+rVV10, to which it relaxed once a molecule was taken off.", "slab's_band_edges_from_the_vacuum_eV": {"r²SCAN+rVV10": {"highest_filled": -7.92, "lowest_empty": -1.73}, "HSE06-D3(BJ)": {"highest_filled": -8.86, "lowest_empty": -1.55}}}}, "precursor_on_the_clean_surfaces": {"W(110)": {"cell": "1.13 nm², 64 atoms before the gas, 3×3 k-points and 540 eV", "whole_molecule": {"held_by": "1 bond between its O and the face's W, 3 bonds between its Al and the face's W and 1 bond between its C and the face's W", "shortest_distances_Å": {"its O to the face's W": 2.08, "its Al to the face's W": 2.77, "its C to the face's W": 2.5}, "its_most_stretched_bond": "Al–O, by 8%", "bader_charge_of_the_bound_molecule_e": 0.01, "binding_energy_eV": {"r²SCAN+rVV10": -3.0, "rev-vdW-DF2": -2.58, "optB88-vdW": -2.58, "spread": "0.42 eV (14%)"}, "vibrations": "calculated", "desorption": {"log10_prefactor_per_second_at_250_C": 20.0, "log10_rate_constant_per_second": {"r²SCAN+rVV10": [-15.2, -8.4, -3.9], "rev-vdW-DF2": [-10.2, -4.4, -0.5], "optB88-vdW": [-10.2, -4.4, -0.5], "spread": [5.0, 4.0, 3.4]}}}, "fastest_reaction_by_r²SCAN+rVV10_at_250_C": {"equation": "AlMe₂(OiPr) → AlC₄H₁₀O* + CH₃*", "doubts": ["Some of these results are doubtful; see the notes after them."], "sort": "a reaction in which its Al–C bond parts", "lengths_at_its_top_Å": {"Al–C, parting": 2.17}, "bader_charge_of_the_gas's_atoms_at_its_end_e": -0.39, "vibrations": "calculated and estimated", "notes_on_the_results": {"doubts": ["Its top has no imaginary vibration among the atoms that were moved, so it's very flat, or needs more of the face to move.", "Its reaction energy is that of a lower form of the product, to which no way was calculated."]}}, "other_reactions": [{"equation": "AlMe₂(OiPr) → AlMe(OiPr)* + Me*", "doubts": ["Some of these results are doubtful; see the notes after them."], "notes_on_the_results": {"doubts": ["Its top has no imaginary vibration among the atoms that were moved, so it's very flat, or needs more of the face to move.", "Its reaction energy is that of a lower form of the product, to which no way was calculated."]}}]}, "SiO₂": {"cell": "1.45 nm², 101 atoms before the gas, 1×1 k-points and 540 eV", "whole_molecule": {"held_by": "1 bond between its Al and the face's O and 1 hydrogen bond between its O and the face's H", "shortest_distances_Å": {"its Al to the face's O": 1.99, "its O to the face's H": 1.37}, "its_most_stretched_bond": "Al–O, by 5%", "bader_charge_of_the_bound_molecule_e": 0.12, "binding_energy_eV": {"r²SCAN+rVV10": -1.82, "rev-vdW-DF2": -1.62, "optB88-vdW": -1.93, "HSE06-D3(BJ)": -1.81, "ωB97M-V": -1.75, "spread": "0.31 eV (17%)"}, "vibrations": "calculated", "desorption": {"log10_prefactor_per_second_at_250_C": 20.6, "log10_rate_constant_per_second": {"r²SCAN+rVV10": [-0.5, 6.3], "rev-vdW-DF2": [2.0, 5.5, 7.9], "optB88-vdW": [-1.8, 2.5, 5.4], "HSE06-D3(BJ)": [-0.4, 6.3], "ωB97M-V": [0.4, 4.2, 6.9]}}}, "fastest_reaction_by_r²SCAN+rVV10_at_250_C": {"equation": "O–H* + AlMe₂(OiPr) → O–AlMe₂* + iPrOH", "doubts": ["Some of these results are doubtful; see the notes after them."], "sort": "exchange of its OiPr with the face's O–H", "reaction_energy_with_the_by_product_in_the_gas_eV": {"r²SCAN+rVV10": -1.16, "rev-vdW-DF2": -0.99, "optB88-vdW": -1.08, "HSE06-D3(BJ)": -1.17, "ωB97M-V": -1.14, "spread": "0.18 eV (16%)"}, "desorption_barrier_of_the_by_product_eV": {"r²SCAN+rVV10": 0.92, "rev-vdW-DF2": 0.85, "optB88-vdW": 0.93, "HSE06-D3(BJ)": 0.87, "ωB97M-V": 0.87, "spread": "0.08 eV (9%)"}, "vibrations": "calculated", "notes_on_the_results": {"doubts": ["No barrier was found on the path to its product, so its rate is an upper limit."]}}, "other_reactions": [{"equation": "O–H* + AlMe₂(OiPr) → O–AlMe(OiPr)* + CH₄", "r²SCAN+rVV10": {"reaction_energy_with_the_by_product_in_the_gas_eV": -3.22}}, {"equation": "AlMe₂(OiPr) → AlC₄H₁₀O* + CH₃*", "r²SCAN+rVV10": {"reaction_energy_eV": -2.13}}]}}, "inhibitor_on_the_clean_surfaces": {"W(110)": {"cell": "1.13 nm², 64 atoms before the gas, 3×3 k-points and 510 eV", "whole_molecule": {"held_by": "1 bond between its N and the face's W", "shortest_distances_Å": {"its N to the face's W": 2.41}, "its_most_stretched_bond": "Si–N, by 6%", "bader_charge_of_the_bound_molecule_e": -0.08, "binding_energy_eV": {"r²SCAN+rVV10": -1.38, "rev-vdW-DF2": -1.11, "optB88-vdW": -1.14, "spread": "0.27 eV (20%)"}, "vibrations": "calculated", "desorption": {"log10_prefactor_per_second_at_250_C": 19.1, "log10_rate_constant_per_second": {"r²SCAN+rVV10": [3.1, 6.2, 8.3], "rev-vdW-DF2": [6.4, 8.8, 10.5], "optB88-vdW": [6.1, 8.6, 10.2], "spread": [3.3, 2.2]}}}, "fastest_reaction_by_r²SCAN+rVV10_at_250_C": {"equation": "SiMe₃(NMe₂) → C₅H₁₄NSi* + H*, by C–H scission", "doubts": ["Some of these results are doubtful; see the notes after them."], "sort": "scission of one of its C–H bonds", "lengths_at_its_top_Å": {"C–H, parting": 1.39}, "bader_charge_of_the_gas's_atoms_at_its_end_e": -1.13, "vibrations": "calculated", "log10_prefactor_per_second_at_250_C": 12.1, "notes_on_the_results": {"doubts": ["Its reaction energy is that of a lower form of the product, to which no way was calculated."]}}, "other_reactions": [{"equation": "SiMe₃(NMe₂) → SiMe₃* + NMe₂*", "doubts": ["Some of these results are doubtful; see the notes after them."], "notes_on_the_results": {"doubts": ["No path was found.", "On its path the molecule comes near its periodic image, so the values include that contact."]}}]}, "SiO₂": {"cell": "1.45 nm², 101 atoms before the gas, 1×1 k-points and 540 eV", "whole_molecule": {"held_by": "1 hydrogen bond between its N and the face's H", "shortest_distances_Å": {"its N to the face's H": 1.61}, "its_most_stretched_bond": "Si–N, by 3%", "bader_charge_of_the_bound_molecule_e": 0.12, "binding_energy_eV": {"r²SCAN+rVV10": -1.08, "rev-vdW-DF2": -1.06, "optB88-vdW": -1.3, "HSE06-D3(BJ)": -1.18, "ωB97M-V": -1.06, "spread": "0.24 eV (22%)"}, "vibrations": "calculated", "desorption": {"log10_prefactor_per_second_at_250_C": 18.4, "log10_rate_constant_per_second": {"r²SCAN+rVV10": [6.5, 8.8, 10.3], "rev-vdW-DF2": [6.8, 9.0, 10.5], "optB88-vdW": [4.0, 6.7, 8.6], "HSE06-D3(BJ)": [5.4, 7.9, 9.6], "ωB97M-V": [6.9, 9.1, 10.6], "spread": [2.9, 2.4, 2.0]}}}, "fastest_reaction_by_r²SCAN+rVV10_at_250_C": {"equation": "O–H* + SiMe₃(NMe₂) → O–SiMe₃* + HNMe₂", "doubts": ["Some of these results are doubtful; see the notes after them."], "sort": "exchange of its NMe₂ with the face's O–H", "lengths_at_its_top_Å": {"O–H, parting": 2.16, "H–N, forming": 1.02, "Si–O, forming": 1.93}, "reaction_energy_with_the_by_product_in_the_gas_eV": {"r²SCAN+rVV10": -0.99, "rev-vdW-DF2": -0.92, "optB88-vdW": -1.02, "HSE06-D3(BJ)": -1.01, "ωB97M-V": -1.0, "spread": "0.10 eV (10%)"}, "desorption_barrier_of_the_by_product_eV": {"r²SCAN+rVV10": 0.51, "rev-vdW-DF2": 0.47, "optB88-vdW": 0.66, "HSE06-D3(BJ)": 0.54, "ωB97M-V": 0.54, "spread": "0.19 eV (37%)"}, "vibrations": "calculated", "log10_prefactor_per_second_at_250_C": 12.1, "notes_on_the_results": {"doubts": ["An approximate top stands in for its transition state, so its rate is rough.", "Its top is a saddle that a separate search of ours found, and wasn't converged again here."]}}}}, "inhibitor_layers": {"W(110)": {"form": "a layer of SiC₅H₁₄N from SiMe₃(NMe₂), held by C–W and N–W bonds (SiMe₃(NMe₂) → SiC₅H₁₄N* + ½ H₂)", "molecules_in_the_cell": 3, "molecules_per_nm2": 2.0, "height_Å": 5.4, "bonds_to_the_face": {"Si–W": {"for_each_molecule": 0.3, "mean_Å": 3.18}, "C–W": {"for_each_molecule": 2.3, "mean_Å": 2.36}, "N–W": {"for_each_molecule": 1.0, "mean_Å": 2.4}}, "share_of_the_face_hidden_from_above": 0.84, "widest_opening_from_above_Å": 1.4, "widest_opening_with_one_missing_Å": 7.0, "energy_of_adding_the_first_eV": {"r²SCAN+rVV10": -1.63, "rev-vdW-DF2": -1.39, "optB88-vdW": -1.34, "spread": "0.29 eV (18%)"}, "loss_by_heat": {"equation": "C₅H₁₄NSi* → CH₂* + C₄H₁₂NSi*", "doubts": ["Only the scission of one of each molecule's Si–C bonds was searched. Its other bonds may part far sooner.", "Some of these results are doubtful; see the notes after them."], "vibrations": "calculated and estimated", "log10_rate_of_crossing_its_top_per_molecule_per_second": {"r²SCAN+rVV10": [10.7, 11.0, 11.3], "rev-vdW-DF2": [10.5, 10.9, 11.1], "optB88-vdW": [9.7, 10.2, 10.6], "spread": [1.0, 0.8, 0.7]}, "notes_on_the_results": {"doubts": ["By r²SCAN+rVV10 at 250 °C its product mostly falls back, so its rate of crossing is an upper limit on its decomposing by this path.", "In C₅H₁₄NSi* → CH₂* + C₄H₁₂NSi* nothing was followed to the gas. Its products lie where the path ended, which may be far above their lowest places. So the molecule may decompose nearly as fast as it crosses that top."]}}, "loss_by_H₂O": {"equation": "C₅H₁₄NSi* + H₂O → SiMe₃(NMe₂) + OH*", "doubts": ["Some of these results are doubtful; see the notes after them."], "reaction_energy_with_the_by_product_in_the_gas_eV": {"r²SCAN+rVV10": 0.43, "optB88-vdW": 0.3}, "the_same_with_the_product_settled_to_a_lower_form_which_the_rates_do_not_use_eV": {"r²SCAN+rVV10": 0.1, "rev-vdW-DF2": 0.02, "optB88-vdW": 0.02, "spread": "0.08 eV (80%)"}, "vibrations": "calculated", "log10_rate_per_molecule_per_second": {"r²SCAN+rVV10": [-1.4, -0.8, -0.4], "rev-vdW-DF2": [-1.6, -1.0, -0.5], "optB88-vdW": [-0.6, -0.1, 0.2], "spread": [1.0, 0.9, 0.7]}, "notes_on_the_results": {"doubts": ["The layer is crowded, in that its weakest molecule gains 0.3 eV less than a lone one in r²SCAN+rVV10. Any one molecule's loss can relieve that, so a fast loss may only thin the layer."]}}}, "SiO₂": {"form": "a layer of SiC₃H₉ from SiMe₃(NMe₂), held by Si–O bonds, in place of some of the face's H (SiMe₃(NMe₂) + H* → SiC₃H₉* + C₂H₇N)", "molecules_in_the_cell": 4, "molecules_per_nm2": 2.8, "height_Å": 3.1, "bonds_to_the_face": {"Si–O": {"for_each_molecule": 1.0, "mean_Å": 1.67}}, "widest_opening_from_above_Å": 3.2, "widest_opening_with_one_missing_Å": 5.1, "face's_protons_left_in_the_cell": {"O–H": 2}, "energy_of_adding_the_first_eV": {"r²SCAN+rVV10": -1.06, "rev-vdW-DF2": -0.97, "optB88-vdW": -1.11, "HSE06-D3(BJ)": -1.12, "ωB97M-V": -1.06, "spread": "0.15 eV (14%)"}, "loss_by_heat": {"equation": "C₃H₉OSi* + H* → C₃H₁₀OSi", "doubts": ["Some of these results are doubtful; see the notes after them."], "reaction_energy_with_the_by_product_in_the_gas_eV": {"r²SCAN+rVV10": 2.16, "rev-vdW-DF2": 1.95, "optB88-vdW": 2.21, "HSE06-D3(BJ)": 2.31, "ωB97M-V": 2.17, "spread": "0.36 eV (17%)"}, "vibrations": "calculated and estimated", "log10_rate_per_molecule_per_second": {"r²SCAN+rVV10": [-5.6, -1.4, 1.1], "rev-vdW-DF2": [-3.7, -0.4, 1.9], "optB88-vdW": [-6.0, -1.5, 1.2], "HSE06-D3(BJ)": [-7.2, -2.5, 0.2], "ωB97M-V": [-5.7, -1.7, 0.8], "spread": [3.5, 2.1, 1.7]}, "notes_on_the_results": {"doubts": ["Its top has no imaginary vibration among the atoms that were moved, so it's very flat, or needs more of the face to move.", "A path with a saddle 0.28 eV lower was passed over, for its poorer product or its other stages.", "The step C₃H₉OSi* + H* → C₃H₁₀OSi uses up a cell's 2 remaining acidic H, so by itself it can take at most 2 of its 4 molecules, and only thins the layer.", "The layer is crowded, in that its weakest molecule gains 0.4 eV less than a lone one in r²SCAN+rVV10. Any one molecule's loss can relieve that, so a fast loss may only thin the layer."]}}, "loss_by_H₂O": {"equation": "C₃H₉Si* + H₂O → C₃H₁₀OSi + H*", "doubts": ["Some of these results are doubtful; see the notes after them."], "reaction_energy_with_the_by_product_in_the_gas_eV": {"rev-vdW-DF2": 0.29, "optB88-vdW": 0.51, "HSE06-D3(BJ)": 0.46, "ωB97M-V": 0.45}, "vibrations": "calculated", "log10_rate_per_molecule_per_second": {"rev-vdW-DF2": [-12.5, -9.8], "HSE06-D3(BJ)": [-14.0, -11.0, -9.0], "ωB97M-V": [-13.4, -10.5, -8.6]}, "notes_on_the_results": {"doubts": ["The layer is crowded, in that its weakest molecule gains 0.4 eV less than a lone one in r²SCAN+rVV10. Any one molecule's loss can relieve that, so a fast loss may only thin the layer."]}}}}, "precursor_on_a_full_layer": {"SiO₂": {"note": "These take the layer as given, though r²SCAN+rVV10 doesn't show it to stay at 350 °C.", "cell": "1.45 nm², with 149 atoms in the slab and its layer, 1×1 k-points and a cutoff of 540 eV", "not_searched": ["The clean face's reaction AlMe₂(OiPr) → AlC₄H₁₀O* + CH₃* wasn't searched here."], "whole_molecule": {"held_by": "no bond or hydrogen bond, going by distances", "shortest_distances_Å": {"its Al to an inhibitor's C": 2.76}, "height_of_its_Al_above_the_undisturbed_layer's_highest_heavy_atom_Å": -0.1, "bader_charge_of_the_bound_molecule_e": 0.01, "binding_energy_eV": {"r²SCAN+rVV10": -0.66, "rev-vdW-DF2": -0.52, "optB88-vdW": -0.81, "HSE06-D3(BJ)": -0.7, "ωB97M-V": -0.75, "spread": "0.29 eV (44%)"}, "vibrations": "estimated", "desorption": {"log10_prefactor_per_second_at_250_C": 17.6, "log10_rate_constant_per_second": {"r²SCAN+rVV10": [11.0, 12.3, 13.1], "rev-vdW-DF2": [12.7, "at once", "at once"], "optB88-vdW": [9.2, 10.8, 11.9], "HSE06-D3(BJ)": [10.5, 11.9, 12.8], "ωB97M-V": [11.5, 12.4]}}}, "fastest_reaction_by_r²SCAN+rVV10_at_250_C": {"equation": "O–H* + AlMe₂(OiPr) → O–AlMe₂* + iPrOH", "sort": "exchange of its OiPr with the face's O–H", "lengths_at_its_top_Å": {"O–H, parting": 1.24, "H–O, forming": 1.17, "Al–O, forming": 2.3}, "desorption_barrier_of_the_by_product_eV": {"r²SCAN+rVV10": 0.22, "rev-vdW-DF2": 0.11, "optB88-vdW": 0.28, "HSE06-D3(BJ)": 0.12, "ωB97M-V": 0.29, "spread": "0.18 eV (82%)"}, "vibrations": "calculated and estimated", "log10_prefactor_per_second_at_250_C": 9.0}, "other_reactions": [{"equation": "O–H* + AlMe₂(OiPr) → O–AlMe(OiPr)* + CH₄"}, {"equation": "O–[C₃H₉Si]* + AlMe₂(OiPr) → O–AlMe(OiPr)* + [C₃H₉Si]Me, where the inhibitor's group is in square brackets"}]}}, "precursor_on_a_layer_with_one_molecule_missing": {"W(110)": {"note": "These take the layer as given, though r²SCAN+rVV10 doesn't show it to stay at 150 or 250 or 350 °C.", "cell": "1.48 nm², with 126 atoms in the slab and its layer, 2×2 k-points and a cutoff of 540 eV", "not_searched": ["No further reaction was searched, since in the learned potential the precursor reacts freely with the face itself."], "whole_molecule": {"held_by": "bonding of its Al to the face's W, bonding of its O to the face's W and bonding of its C to the face's W", "shortest_distances_Å": {"its Al to the face's W": 2.75, "its O to the face's W": 2.13}, "height_of_its_Al_above_the_undisturbed_layer's_highest_heavy_atom_Å": -2.5, "bader_charge_of_the_bound_molecule_e": -0.09, "binding_energy_eV": {"r²SCAN+rVV10": -2.87, "rev-vdW-DF2": -2.54, "optB88-vdW": -2.66, "spread": "0.33 eV (11%)"}, "vibrations": "estimated", "desorption": {"log10_prefactor_per_second_at_250_C": 20.2, "log10_rate_constant_per_second": {"r²SCAN+rVV10": [-13.1, -6.7, -2.4], "rev-vdW-DF2": [-9.3, 0.2], "optB88-vdW": [-10.6, -4.7, -0.7]}}}}, "SiO₂": {"note": "These take the layer as given, though r²SCAN+rVV10 doesn't show it to stay at 350 °C.", "cell": "1.45 nm², with 137 atoms in the slab and its layer, 1×1 k-points and a cutoff of 540 eV", "not_searched": ["The clean face's reaction AlMe₂(OiPr) → AlC₄H₁₀O* + CH₃* wasn't searched here."], "whole_molecule": {"held_by": "bonding of its Al to the face's O", "shortest_distances_Å": {"its Al to the face's O": 1.99}, "height_of_its_Al_above_the_undisturbed_layer's_highest_heavy_atom_Å": -0.2, "bader_charge_of_the_bound_molecule_e": 0.03, "binding_energy_eV": {"r²SCAN+rVV10": -1.11, "rev-vdW-DF2": -0.9, "optB88-vdW": -1.19, "HSE06-D3(BJ)": -1.11, "ωB97M-V": -1.15, "spread": "0.29 eV (26%)"}, "vibrations": "estimated", "desorption": {"log10_prefactor_per_second_at_250_C": 19.6, "log10_rate_constant_per_second": {"r²SCAN+rVV10": [7.8, 10.1, 11.6], "rev-vdW-DF2": [10.2, 12.1, "at once"], "optB88-vdW": [6.9, 9.3, 11.0], "HSE06-D3(BJ)": [7.8, 10.1, 11.6], "ωB97M-V": [7.4, 9.7, 11.3], "spread": [3.3, 2.8, null]}}}, "other_reactions": [{"equation": "O–H* + AlMe₂(OiPr) → O–AlMe(OiPr)* + CH₄", "doubts": ["Some of these results are doubtful; see the notes after them."], "r²SCAN+rVV10": {"reaction_energy_with_the_by_product_in_the_gas_eV": -2.03}, "notes_on_the_results": {"doubts": ["Its saddle wasn't followed down to the reactants and the products."]}}, {"equation": "O–[C₃H₉Si]* + AlMe₂(OiPr) → O–AlMe(OiPr)* + [C₃H₉Si]Me, where the inhibitor's group is in square brackets", "r²SCAN+rVV10": {"reaction_energy_with_the_by_product_in_the_gas_eV": -1.34}}]}}, "comparison": {"about": "These are calculated steps on ideal slabs, and no forecast of whether or where a film grows, even where the methods agree. A rule that we built on such steps called 22 of 50 published cases of selective deposition rightly (44%), where always saying “no selectivity” gets 25. What follows comes from the same states as the rates above. The precursor's uptake is how often an empty site gains it for at least a second. Where the bound molecule stays that long, every collision is assumed to count, less any that a calculated saddle before that state turns back. Otherwise it's the collisions times the chance of its likeliest reaction that leaves its central atom there. It has a range where a product can fall back or carry that atom off, or where the whole molecule, if it ignored its neighbours, would fill most sites but leaves within a second, as the further step that uses that state up takes a second or no time. Where r²SCAN+rVV10 has a by-product leave within that second, its calculated exit is the further step, and gives no range. By our own criterion the inhibitor stays where a lone molecule takes the layer's form within 100 s at 100 Pa, and then can't return to the gas within a second. A form that loses an H to a metal, or an acidic one to a bare metallic nitride's N or a metal's adsorbed O (whose hop to the metal is assumed), stays instead unless it's over 0.2 eV uphill in free energy, with that H adsorbed or gone as H₂ at 0.1 Pa, and always where we lack the H's energy. The layer is then taken to be complete, unless heat removes one of its molecules, or takes one over the top of a scission on a metal (other than a β hydrogen's), within a second, which may only thin it, and the precursor then has no rate. Nor has it where a form that wouldn't last crosses such a top, or loses one of two fragments other than H, sooner than it returns to the gas. Otherwise, where no form stays the surface is taken to be clean, though a few molecules may still break there, and where only another form does, whose layer wasn't calculated, the precursor has no rate. A layer is full by our own cut-off on what a further molecule gains, and a missing molecule's site is as it was before the inhibitor came. Further bonds, cross-links and reactions of a molecule's leftover ligands are left out, and only a few sorts of loss were searched. A form that has given off a by-product is assumed not to return, though on a hydroxylated oxide it might, by taking a neighbouring OH's proton.", "the_inhibitor's_fate": {"W(110)": {"note": "These leave out a possible way of decomposing, which wasn't searched.", "r²SCAN+rVV10": ["thins or decomposes", "thins or decomposes", "thins or decomposes"], "rev-vdW-DF2": ["thins or decomposes", "thins or decomposes", "thins or decomposes"], "optB88-vdW": ["thins or decomposes", "thins or decomposes", "thins or decomposes"]}, "SiO₂": {"r²SCAN+rVV10": ["stays", "stays", "is thinned by heat"], "rev-vdW-DF2": ["stays", "stays", "is thinned by heat"], "optB88-vdW": ["stays", "stays", "is thinned by heat"], "HSE06-D3(BJ)": ["stays", "stays", "is thinned by heat"], "ωB97M-V": ["stays", "stays", "is thinned by heat"]}}, "log10_of_the_precursor's_uptake_on_W(110)_over_that_on_SiO₂": {"without the inhibitor": {"r²SCAN+rVV10": [0.0, 0.0, 0.0], "rev-vdW-DF2": [0.0, 0.0, 0.0], "optB88-vdW": [0.0, 0.0, 0.0], "spread": [0.0, 0.0, 0.0]}}, "at_250_C": {"the inhibitor": "By r²SCAN+rVV10, on W(110) the inhibitor thins or decomposes, and on SiO₂ it stays. On W(110) heat breaks up a better-held molecule of the layer in very roughly 10^-11 s (C₅H₁₄NSi* → CH₂* + C₄H₁₂NSi*, -0.3 eV), though its fragments may rejoin. What that leaves can differ from the calculated gap. On W(110) H₂O removes a better-held molecule of the layer in about 10^1 s (C₅H₁₄NSi* + H₂O → SiMe₃(NMe₂) + OH*, +0.4 eV), which may only thin it, as it's crowded. What that leaves can differ from the calculated gap. On SiO₂ the inhibitor's own barrier is rough, as its top is no saddle. On SiO₂ heat removes a better-held molecule of the layer in very roughly 10^1 s (C₃H₉OSi* + H* → C₃H₁₀OSi, +2.2 eV), but that uses up the acidic H, and so only thins it. What that leaves can differ from the calculated gap. On SiO₂ one more molecule would still lower the free energy, by about 0.5 eV. On SiO₂ our full layer is denser than most measured trimethylsilyl layers on silica, so a real one may block far less.", "without the inhibitor": "By r²SCAN+rVV10, on W(110) the precursor binds by 3.0 eV and stays, and is assumed to be taken up at every collision, which is an upper limit, as any barrier on its way in is left out. On SiO₂ the precursor is taken up by reacting (O–H* + AlMe₂(OiPr) → O–AlMe₂* + iPrOH), at about 10^4 s⁻¹. On SiO₂ DFT didn't search for a barrier on the way to that path's start, so the rate may be too high. Its calculated uptake is within tenfold on the two by all 3 methods. It's over 1 s⁻¹ on both by all 3 methods."}}, "run_times": {"about": "Measured hours of all the calculations that this pair draws on, most of which other records share. A card is a GPU.", "programs": ["dft", "dft", "PET-MAD-S 1.6.0", "simple-dftd3 1.7"], "r²SCAN+rVV10": {"core_hours": 2041.91}, "rev-vdW-DF2": {"core_hours": 193.67}, "optB88-vdW": {"core_hours": 183.63}, "HSE06-D3(BJ)": {"core_hours": 65.44, "card_hours": 0.16}, "ωB97M-V": {"core_hours": 112.55, "card_hours": 0.29}, "searches, and other runs": {"core_hours": 633.55, "card_hours": 0.28}}}